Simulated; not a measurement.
{"formula": "YCuO2", "space_group": "P6_3/mmc", "property": "pair of antisites", "of": {"defect": "Cu and Y on each other's sites", "ends_as": "another defect, in which an exchanged atom lies far from the site that it was given", "charge": 0}, "method": {"name": "r²SCAN supercell, relaxed in a fixed cell", "program": "dft", "known_error": "It wasn't checked against measurement; in seven tests a larger cell changed it by up to 0.34 eV, and may change it by more where the two atoms aren't neighbours or leave their sites."}, "notes": ["Two nearby atoms of unlike elements, from among Cu and Y, were exchanged in a supercell of 72 atoms that repeats every 10.6 Å, and all atoms were relaxed in the fixed cell.", "Only the neutral defect was calculated, though in a crystal with a gap a charged one may cost less.", "The remaining notes are on the crystal's structure and ground state.", "r²SCAN binds monovalent Cu in oxides too weakly against divalent Cu and the metal, by about 0.1 eV for each Cu atom in our test against measurement. So it makes Cu₂O unstable against CuO and Cu, though the real one is stable.", "r²SCAN puts Cu's and Ag's filled d levels too high, so such a compound's gap is typically 0.8 to 1.5 eV too narrow, and can close."], "structure": {"cell": {"a": 3.533, "c": 11.329}, "sites": [["Y", "2a", 0, 0, 0], ["Cu", "2c", "1/3", "2/3", 0.25], ["O", "4f", "1/3", "2/3", 0.0904]], "relaxed_in": "r²SCAN", "starting_structure": "a calculated one from the Materials Project"}, "values": {"energy_to_exchange_two_nearby_atoms_eV": 2.94}, "ground_state": {"method": "r²SCAN", "program": "dft", "energy_above_hull_meV_per_atom": 20, "magnetic_order": "none"}, "notes_on_the_results": {"notes": ["The pair is Cu–Y (3.49 Å), whose exchange takes 2.94 eV.", "The exchanged Y ends 1.6 Å and the exchanged Cu ends 1.3 Å from the site that it was given, so the energy is that of what the swap turns into, and not of a plain pair of antisites. The distances that shorten by 0.4 Å or more, to under 3.6 Å, are 2 Cu–Y from 3.53 to 2.89 Å, 2 O–Y from 3.97 to 2.35 Å, 3 Cu–Cu from 3.49 to 2.59 Å and 2 Cu–Cu from 3.53 to 3.11 Å. Besides, 1 Cu and 1 Y move by 1.3 to 1.6 Å.", "The crystal's gap in r²SCAN is 2.96 eV, and the swap leaves 2.0 electrons in it, about 0.3 eV above the valence band, and 4.0 electrons in it, about 0.7 eV above the valence band. Further filled levels lie up to about 0.3 eV above the valence band.", "A learned potential (PET-OMat) gave DFT its first guess, and found no other low minimum by pushing the atoms around this pair, leaving aside any in which it goes back."]}, "run_times": {"this_property": ["The learned potential PET-OMat, relaxations of a supercell with an antisite pair (72 atoms, 1 defect position): 62 s on 16 vCPUs (AMD EPYC).", "r²SCAN relaxation in a fixed cell, 2 runs (72 atoms, 2×2×2 k-mesh, 5 steps): 32 to 38 s each on 16 vCPUs (AMD EPYC).", "r²SCAN single point, 3 runs (72 atoms): from 42 s (2×2×2 k-mesh, spin-polarised) to 59 s (3×3×3 k-mesh) on 16 vCPUs (AMD EPYC), summing to 2.6 min.", "r²SCAN single point, 2 runs (8 atoms): 6 s (72 k-points) and 8 s (243 k-points) on 4 vCPUs (AMD EPYC).", "Together these used 77 vCPU-minutes.", "Its runs, timed or not, include those on the perfect crystal."]}}